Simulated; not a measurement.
{"formula": "CaAu2Zn3", "space_group": "C2/m", "property": "optical response and colour of a metal", "method": {"name": "r²SCAN", "program": "dft", "known_error": "In our tests on 21 metals, its reflectance near 633 nm missed the measured one by 4 percentage points in the median, but by 19 to 28 in copper, TiN and AuAl₂, and in an earlier test by 38 in VN."}, "notes": ["The spectrum is that of independent particles, without local fields or spin–orbit coupling. The free electrons' damping isn't calculated, but taken as 0.1 eV. The transitions between bands are smeared by 0.1 eV, and their lifetimes, which would smooth peaks and dips, are left out.", "A reflectance is a flat surface's at normal incidence, and the colour is that of its mirror reflection in daylight. They and ε are means over polarisations. The film is free-standing and has that mean ε, and the sunlight is AM1.5G. The sphere is far smaller than the wavelength, and a value for a range is a mean over photon energy.", "r²SCAN puts the filled d bands of Au too high, so any transitions from them begin too low, in a true metal by some tenths of an eV.", "The lowest plasmon is taken as the first energy at which ε₁ rises through zero with an ε₂ under 2, or under 5 if that zero is sharp. The strongest peak of energy loss can lie far higher. Over 8 eV ε₁ often grazes zero, so the plasmon can be many eV wide, and another zero could have counted. Its energy hasn't been tested against measurement."], "caution": "The crystal's structure or ground state is in some doubt; see the notes after the results.", "structure": {"cell": {"a": 15.201, "b": 4.297, "c": 8.083, "beta": 117.54}, "sites": [["Ca", "4i", 0.147, 0, 0.0744], ["Au", "4i", 0.1911, 0, 0.6774], ["Au", "4i", 0.4807, 0, 0.8211], ["Zn", "4i", 0.0192, 0, 0.3589], ["Zn", "4i", 0.3106, 0, 0.5306], ["Zn", "4i", 0.3978, 0, 0.3131]], "relaxed_in": "r²SCAN", "starting_structure": "a calculated one from the Alexandria database"}, "values": {"unscreened_plasma_energy_of_free_electrons_eV": 4.89, "least_unscreened_plasma_energy_over_polarisations_eV": 3.49, "polarisation_of_plasmon_and_onset": "in the direction in which the crystal conducts best", "lowest_plasmon_eV": 10.66, "interband_onset_eV": null, "reflectance_percent": {"450 nm": 70, "550 nm": 73, "633 nm": 77, "650 nm": 77}, "permittivity_at_633_nm": {"ε1": -16, "ε2": 13}, "interband_ε2": {"0.5 eV": 130, "0.75 eV": 85, "1 eV": 53, "1.25 eV": 34, "1.5 eV": 23, "2 eV": 12, "3 eV": 5.6, "5 eV": 4.5}, "plasmonic_quality_−ε1/ε2_at_633_nm": 1.2, "colour_CIELAB": {"L*": 88, "a*": 3, "b*": 3, "C*": 4}, "sunlight_absorbed_by_an_opaque_piece_percent": 24, "daylight_through_a_10_nm_film_percent": 31, "width_of_hyperbolic_range_eV": 0.0, "absorption_of_a_small_sphere_in_water_um2_per_um3": {"400 to 700 nm": 20, "700 to 1350 nm": 2.7}, "mean_interband_ε2_from_800_to_2500_nm": 60}, "ground_state": {"method": "r²SCAN", "program": "dft", "energy_above_hull_meV_per_atom": 61, "magnetic_order": "none"}, "notes_on_the_results": {"notes": ["The free electrons' plasma energy is 4.89 eV (6.0 along b, 4.8 at 16° from a and 3.5 at 44° from c). The plasmon is given for light polarised in the direction in which the crystal conducts best. That polarisation's ε₁ first rises through zero at 8.31 eV, but with an ε₂ of 2.3 that is too damped to count as a plasmon. With such a loss a zero counts only if its width is under a fifth of its energy, and this one's width is 7.57 eV. The lowest zero that is sharp, or has little loss, is the plasmon at 10.66 eV.", "For light polarised in the direction in which the crystal conducts best, the ε₂ of the transitions between bands is already over 1 at 0.3 eV, the lowest energy that is looked at, so no onset is given. A clear window, in which it stays under 1 just above the plasmon, is looked for only where the plasmon lies under 5 eV.", "At 633 nm, by axis, ε is −21 + 10i at 12° from a, −18 + 8.5i along b and −9.7 + 20i at 40° from c. Depending on the polarisation, the reflectance runs from 65 to 83%, a contrast of 19 points by the unrounded values.", "The absorption of a small sphere of it in water has no strong, clear peak between 0.5 and 5 eV, but rises to 98 μm² per μm³ by 5 eV. The sphere's plasmon needs ε₁ near −3.5 and a small ε₂.", "From 7.84 eV to 8 eV, the highest that is looked at, ε₁ is negative for one polarisation and positive for another. But to count as hyperbolic it has to be larger in size than ε₂ in both, and no such range is 0.05 eV wide. Within that stretch it comes nearest at 7.96 eV, where ε is −0.25 + 1.9i along a and 0.09 + 1.9i perpendicular to the ab plane.", "The remaining notes are on the crystal's structure and ground state.", "Another structure of this formula, one from Alexandria in space group P6/mmm, lies 56 meV per atom below the crystal."]}, "run_times": {"this_property": ["r²SCAN single point with independent-particle optics (12 atoms, 288 k-points, 165 bands, k·p interpolation between the k-points): 2.0 min on 16 vCPUs (Intel Xeon)."]}}